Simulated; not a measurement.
{"formula": "ZnC2O4N4H6", "space_group": "Pc", "property": "Bader charges", "method": {"name": "r²SCAN+rVV10, with Bader's analysis of the density", "program": "our DFT code", "known_error": "In our tests on over 100 crystals, our DFT code's and VASP's mean charges of an element differed by 0.01 e in the median, and by about 0.3 e at most, in perchlorates, where our DFT code's match a calculation with all the electrons."}, "notes": ["Sites are numbered by element in the order of the structure's list, and are given only where an element's atoms differ by 0.05 e or more.", "A Bader charge is not an oxidation state: in a salt it's usually smaller, and in an alloy it also counts how the atoms share the space.", "Our own script averages the atoms' charges, and gives any maximum of the density on a bond between two like atoms of a non-metal or metalloid to those atoms.", "The remaining notes are on the crystal's structure and ground state.", "The gap in r²SCAN+rVV10 is typically 20 to 30% too narrow, by our tests."], "values": {"mean_charges_e": {"Zn": 1.33, "C": 2.18, "O": -1.28, "N": -0.84, "H": 0.47}, "charges_of_unlike_sites_e": {"N1": -0.79, "N2": -0.91, "N3": -0.88, "N4": -0.78, "H1": 0.47, "H2": 0.46, "H3": 0.5, "H4": 0.47, "H5": 0.42, "H6": 0.48}, "mean_basin_volumes_Å3": {"Zn": 10.1, "C": 3.4, "O": 14.8, "N": 11.7, "H": 2.7}}, "structure": {"cell": {"a": 6.518, "b": 5.007, "c": 8.949, "beta": 108.02}, "sites": [["Zn", "2a", -0.0094, 0.2176, 0.005], ["C", "2a", 0.1756, 0.1063, 0.325], ["C", "2a", 0.6937, 0.39, 0.7241], ["O", "2a", 0.0279, 0.0092, 0.2106], ["O", "2a", 0.236, 0.0008, 0.4616], ["O", "2a", 0.603, 0.4956, 0.0956], ["O", "2a", 0.8584, 0.4817, 0.8302], ["N", "2a", 0.1935, 0.4741, 0.1624], ["N", "2a", 0.2816, 0.3298, 0.3028], ["N", "2a", 0.6017, 0.1583, 0.7565], ["N", "2a", 0.713, 0.01, 0.8905], ["H", "2a", 0.1211, 0.3549, 0.6843], ["H", "2a", 0.3175, 0.4777, 0.6198], ["H", "2a", 0.3854, 0.4229, 0.398], ["H", "2a", 0.4932, 0.0611, 0.6664], ["H", "2a", 0.6165, 0.0125, 0.4599], ["H", "2a", 0.7542, 0.1749, 0.3588]], "relaxed_in": "r²SCAN+rVV10", "starting_structure": "a measured one from the Crystallography Open Database"}, "ground_state": {"method": "r²SCAN+rVV10", "program": "our DFT code", "energy_above_hull_meV_per_atom": 122, "magnetic_order": "none"}, "notes_on_the_results": {"notes": ["The remaining notes are on the crystal's structure and ground state.", "Its volume ends 6% smaller than in the measured structure from which it began. The calculation leaves out thermal and zero-point expansion."]}, "run_times": {"this_property": ["Our DFT code, r²SCAN+rVV10 single point with Bader charges (34 atoms, 150 k-points): 35 s on 16 vCPUs (AMD EPYC)."]}}